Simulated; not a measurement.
{"formula": "Pb2CdO2ICl", "space_group": "Cm", "property": "band gap", "method": {"name": "HSE06, without phonons or spin–orbit coupling, but for the values that name the coupling", "program": "dft", "known_error": "In our tests on ten halides of Tl or Pb, HSE06 without spin–orbit coupling missed the measured gap by 0.3 eV on average, either way."}, "notes": ["HSE06's band edges were sought on its k-mesh, at points where the ground state's bands lie at or near their edges, and where its own levels pointed to a narrower gap. So a place that symmetry doesn't fix is usually taken from those bands, and is only rough.", "The change that spin–orbit coupling makes to the gap is from HSE06 made self-consistent with it.", "In our tests on five halides of Tl or Pb, HSE06's gap with the coupling was 0.4 to 1.0 eV narrower than the measured one.", "Coordinates of k are in the reciprocal axes of the conventional cell."], "values": {"band_gap_eV": 2.95, "gap_type": "indirect", "valence_top_at": "zone-boundary point k = (1, 0, 0)", "conduction_bottom_at": "zone-boundary point k = (1, 0, −0.5)", "least_direct_gap_eV": 3.18, "least_direct_gap_at": "near k = (1, 0, −0.33)", "band_gap_with_spin_orbit_eV": 2.64, "least_direct_gap_with_spin_orbit_eV": 2.82}, "structure": {"cell": {"a": 12.41, "b": 3.921, "c": 8.168, "beta": 123.68}, "sites": [["Pb", "2a", 0, 0, 0], ["Pb", "2a", 0.3724, 0, 0.5534], ["Cd", "2a", 0.1815, 0, 0.7582], ["O", "2a", -0.0081, 0, 0.7096], ["O", "2a", 0.3795, 0, 0.8376], ["I", "2a", 0.7659, 0, 0.1014], ["Cl", "2a", 0.6228, 0, 0.4912]], "relaxed_in": "r²SCAN+rVV10", "starting_structure": "a calculated one from the Open Quantum Materials Database"}, "ground_state": {"method": "r²SCAN+rVV10", "program": "dft", "energy_above_hull_meV_per_atom": 12, "band_gap_eV": 2.43, "band_gap_with_spin_orbit_eV": 2.16, "magnetic_order": "none"}, "run_times": {"this_property": ["HSE06 single point with band energies, 2 runs (7 atoms): 15 s (24 k-points, bands at 3 k-points) and 38 s (72 k-points, bands at 4 k-points) on 16 vCPUs.", "HSE06+SOC single point with band energies (7 atoms, 24 k-points, bands at 3 k-points): 73 s on 16 vCPUs (AMD EPYC).", "Together these used 34 vCPU-minutes."]}}